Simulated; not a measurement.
{"formula": "Na2CrCl4", "space_group": "P2_1/c", "property": "infrared spectrum", "method": {"name": "r²SCAN+U (U = 1 eV on Cr), from the harmonic vibrations at Γ and the Born charges, with those charges from Berry phases, and with the electronic permittivity in HSE06", "program": "dft", "known_error": "In our tests of r²SCAN on 200 measured infrared and Raman lines of 41 crystals, half of the frequencies were within 1.6% and nine in ten within 7%, soft ones worst, but no intensity was compared with a measurement; none of those tests was on a magnet."}, "notes": ["In our tests HSE06's electronic permittivity was 5% below the measured one in MnO, and 7 to 25% below PBEsol+U's in four oxides.", "By symmetry, the optical modes are 9Ag + 9Bg, seen in Raman spectra alone; and 11Au + 10Bu, seen in infrared spectra alone.", "Only a few kinds of bond are examined in naming a mode's motion, so it may also stretch others.", "The lines are at their harmonic, transverse frequencies. Stability away from Γ wasn't calculated. Intensities are areas, averaged over directions and for a mole of the formula as it's written. A relative one has the largest as 100, and is null where symmetry forbids the line. Brackets give the direction of the field that is absorbed. Only the main shares of the kinetic energy are given.", "The remaining notes are on the crystal's structure and ground state.", "In our tests on five chlorides and bromides, the gap in r²SCAN with a U was up to 1.5 eV too narrow.", "r²SCAN+U can choose the wrong magnetic order, or give one to a crystal that really has none."], "caution": "Some of these results are doubtful; see the notes after them.", "values": {"infrared_active_lines": 21, "strongest_line_cm-1": 276, "its_intensity_km_per_mol": 178, "total_intensity_km_per_mol": 937, "highest_polar_longitudinal_frequency_cm-1": 338, "lines": [{"frequency_cm-1": 59, "symmetry": "Ag", "relative_intensity": null, "raman_active": true, "kinetic_energy": "Cl 68%, Na 32%"}, {"frequency_cm-1": 61, "symmetry": "Au (∥ b)", "relative_intensity": 4, "raman_active": false, "kinetic_energy": "Cl 58%, Cr 33%"}, {"frequency_cm-1": 67, "symmetry": "Au (∥ b)", "relative_intensity": 3, "raman_active": false, "kinetic_energy": "Cl 57%, Cr 38%"}, {"frequency_cm-1": 67, "symmetry": "Ag", "relative_intensity": null, "raman_active": true, "kinetic_energy": "Cl 59%, Na 41%"}, {"frequency_cm-1": 77, "symmetry": "Bu (⊥ b)", "relative_intensity": 10, "raman_active": false, "kinetic_energy": "Cl 60%, Na 26%"}, {"frequency_cm-1": 90, "symmetry": "Bu (⊥ b)", "relative_intensity": 11, "raman_active": false, "kinetic_energy": "Na 51%, Cr 29%, Cl 20%"}, {"frequency_cm-1": 92, "symmetry": "Bg", "relative_intensity": null, "raman_active": true, "kinetic_energy": "Cl 81%, Na 19%"}, {"frequency_cm-1": 100, "symmetry": "Bu (⊥ b)", "relative_intensity": 8, "raman_active": false, "kinetic_energy": "Na 39%, Cl 36%, Cr 24%"}, {"frequency_cm-1": 110, "symmetry": "Au (∥ b)", "relative_intensity": 55, "raman_active": false, "kinetic_energy": "Na 67%, Cl 23%"}, {"frequency_cm-1": 113, "symmetry": "Ag", "relative_intensity": null, "raman_active": true, "kinetic_energy": "Cl 64%, Na 36%"}, {"frequency_cm-1": 115, "symmetry": "Bg", "relative_intensity": null, "raman_active": true, "kinetic_energy": "Cl 96%"}, {"frequency_cm-1": 115, "symmetry": "Au (∥ b)", "relative_intensity": 0, "raman_active": false, "kinetic_energy": "Cl 52%, Cr 44%"}, {"frequency_cm-1": 116, "symmetry": "Ag", "relative_intensity": null, "raman_active": true, "kinetic_energy": "Na 57%, Cl 43%"}, {"frequency_cm-1": 120, "symmetry": "Bu (⊥ b)", "relative_intensity": 26, "raman_active": false, "kinetic_energy": "Cl 60%, Cr 30%"}, {"frequency_cm-1": 127, "symmetry": "Bg", "relative_intensity": null, "raman_active": true, "kinetic_energy": "Na 97%"}, {"frequency_cm-1": 127, "symmetry": "Ag", "relative_intensity": null, "raman_active": true, "kinetic_energy": "Cl 53%, Na 47%"}, {"frequency_cm-1": 128, "symmetry": "Au (∥ b)", "relative_intensity": 0, "raman_active": false, "kinetic_energy": "Na 96%"}, {"frequency_cm-1": 128, "symmetry": "Bg", "relative_intensity": null, "raman_active": true, "kinetic_energy": "Cl 98%"}, {"frequency_cm-1": 139, "symmetry": "Au (∥ b)", "relative_intensity": 0, "raman_active": false, "kinetic_energy": "Cl 87%"}, {"frequency_cm-1": 141, "symmetry": "Bu (⊥ b)", "relative_intensity": 42, "raman_active": false, "kinetic_energy": "Cl 41%, Cr 33%, Na 25%"}, {"frequency_cm-1": 143, "symmetry": "Bg", "relative_intensity": null, "raman_active": true, "kinetic_energy": "Na 63%, Cl 37%"}, {"frequency_cm-1": 152, "symmetry": "Bu (⊥ b)", "relative_intensity": 81, "raman_active": false, "kinetic_energy": "Na 50%, Cl 47%"}, {"frequency_cm-1": 152, "symmetry": "Ag", "relative_intensity": null, "raman_active": true, "kinetic_energy": "Cl 56%, Na 44%"}, {"frequency_cm-1": 171, "symmetry": "Au (∥ b)", "relative_intensity": 28, "raman_active": false, "kinetic_energy": "Cl 66%, Na 19%, Cr 15%"}, {"frequency_cm-1": 176, "symmetry": "Bu (⊥ b)", "relative_intensity": 1, "raman_active": false, "kinetic_energy": "Cl 79%, Na 17%"}, {"frequency_cm-1": 187, "symmetry": "Bg", "relative_intensity": null, "raman_active": true, "kinetic_energy": "Na 94%"}, {"frequency_cm-1": 189, "symmetry": "Au (∥ b)", "relative_intensity": 0, "raman_active": false, "kinetic_energy": "Cl 75%, Na 23%"}, {"frequency_cm-1": 197, "symmetry": "Bg", "relative_intensity": null, "raman_active": true, "kinetic_energy": "Cl 93%"}, {"frequency_cm-1": 198, "symmetry": "Ag", "relative_intensity": null, "raman_active": true, "kinetic_energy": "Cl 95%", "motion": "stretches Cr–Cl"}, {"frequency_cm-1": 201, "symmetry": "Au (∥ b)", "relative_intensity": 10, "raman_active": false, "kinetic_energy": "Na 55%, Cl 42%"}, {"frequency_cm-1": 207, "symmetry": "Bu (⊥ b)", "relative_intensity": 61, "raman_active": false, "kinetic_energy": "Cl 56%, Na 43%"}, {"frequency_cm-1": 208, "symmetry": "Ag", "relative_intensity": null, "raman_active": true, "kinetic_energy": "Cl 65%, Na 35%"}, {"frequency_cm-1": 221, "symmetry": "Bg", "relative_intensity": null, "raman_active": true, "kinetic_energy": "Cl 97%", "motion": "stretches Cr–Cl"}, {"frequency_cm-1": 254, "symmetry": "Ag", "relative_intensity": null, "raman_active": true, "kinetic_energy": "Cl 99%", "motion": "stretches Cr–Cl"}, {"frequency_cm-1": 257, "symmetry": "Bg", "relative_intensity": null, "raman_active": true, "kinetic_energy": "Cl 90%", "motion": "stretches Cr–Cl"}, {"frequency_cm-1": 275, "symmetry": "Au (∥ b)", "relative_intensity": 28, "raman_active": false, "kinetic_energy": "Cr 62%, Cl 38%", "motion": "stretches Cr–Cl"}, {"frequency_cm-1": 276, "symmetry": "Bu (⊥ b)", "relative_intensity": 100, "raman_active": false, "kinetic_energy": "Cr 61%, Cl 38%", "motion": "stretches Cr–Cl"}, {"frequency_cm-1": 311, "symmetry": "Au (∥ b)", "relative_intensity": 54, "raman_active": false, "kinetic_energy": "Cr 56%, Cl 41%", "motion": "stretches Cr–Cl"}, {"frequency_cm-1": 325, "symmetry": "Bu (⊥ b)", "relative_intensity": 3, "raman_active": false, "kinetic_energy": "Cr 56%, Cl 43%", "motion": "stretches Cr–Cl"}]}, "structure": {"cell": {"a": 3.948, "b": 11.529, "c": 6.939, "beta": 92.33}, "sites": [["Na", "4e", 0.4845, 0.1816, 0.5941], ["Cr", "2a", 0, 0, 0], ["Cl", "4e", 0.0106, 0.6963, 0.6158], ["Cl", "4e", 0.44, 0.0473, 0.2421]], "relaxed_in": "r²SCAN+U (U = 1 eV on Cr)", "starting_structure": "a measured one from the Crystallography Open Database"}, "ground_state": {"method": "r²SCAN+U", "program": "dft", "energy_above_hull_meV_per_atom": 4, "magnetic_order": "antiferromagnetic"}, "notes_on_the_results": {"notes": ["The second strongest line, at 152 cm⁻¹, is 81% as strong as the strongest, so a small error could make them change places.", "The Born charges, as means over directions and each element's atoms, are 1.16 for Na, 1.89 for Cr and −1.05 for Cl. A line's dipole needn't follow from the mean Born charges, since their principal values run from 1.47 to 2.22 for Cr and from −1.43 to −0.77 for Cl."]}, "run_times": {"this_property": ["r²SCAN+U finite-difference Γ-point phonons with their ground state (28 atoms, 24 k-points, spin-polarised): 7.9 min on 16 vCPUs (Intel Xeon).", "r²SCAN+U single point with Berry-phase polarisation, 22 runs (28 atoms, 60 k-points, spin-polarised): 15 to 99 s each on 16 vCPUs, summing to 23 min.", "HSE06 single point (28 atoms, 8 k-points, spin-polarised): 4.5 min on 16 vCPUs (AMD EPYC).", "HSE06 DFPT permittivity and Born charges with their ground state (28 atoms, 8 k-points, further k-points of its own for the field's response, spin-polarised): 4.9 min on 32 vCPUs (AMD EPYC).", "Together these used 12 vCPU-hours."]}}